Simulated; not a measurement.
{"formula": "Ca2MnIr4P3", "space_group": "P-4m2", "property": "plasma frequency and Fermi velocity", "method": {"name": "r²SCAN", "program": "The DFT code and BoltzTraP2 26.3.1", "known_error": "In our tests on 28 metals, its plasma frequencies missed the measured ones by 13% in the median and were mostly too high, most of all in the magnets Fe and FeSn, at 1.7 and 2.6 times the measured."}, "notes": ["BoltzTraP2 interpolated the bands from 87 irreducible k-points. The sums over the Fermi surface are at 300 K, without spin–orbit coupling. The plasma frequency is Drude's, unscreened. All electrons are taken to have one mean free path λ, which isn't calculated. Correlations that make electrons heavier are left out.", "These are the figures of the magnetic order that is given, and can change much with that order.", "The remaining notes are on the crystal's structure and ground state.", "r²SCAN can give a metal moments that are too large, or that the real one lacks, and can choose the wrong order."], "values": {"plasma_frequency_eV": 2.17, "rms_fermi_velocity_1e5_m_per_s": 2.91, "resistivity_times_mean_free_path_1e-16_ohm_m2": 33.6, "lowest_plasma_frequency_eV": 1.81, "highest_plasma_frequency_eV": 2.33, "resistivity_times_mean_free_path_along_best_axis_1e-16_ohm_m2": 29.6, "resistivity_times_mean_free_path_along_worst_axis_1e-16_ohm_m2": 45.9}, "structure": {"cell": {"a": 4.061, "c": 9.846}, "sites": [["Ca", "2g", 0, 0.5, 0.2485], ["Mn", "1a", 0, 0, 0], ["Ir", "1c", 0.5, 0.5, 0.5], ["Ir", "1d", 0, 0, 0.5], ["Ir", "2g", 0, 0.5, 0.8651], ["P", "1b", 0.5, 0.5, 0], ["P", "2g", 0, 0.5, 0.6348]], "relaxed_in": "r²SCAN", "starting_structure": "a calculated one from the Alexandria database"}, "ground_state": {"method": "r²SCAN", "program": "dft", "energy_above_hull_meV_per_atom": 64, "magnetic_order": "antiferromagnetic"}, "notes_on_the_results": {"notes": ["The plasma frequency is 2.33 eV in the ab plane and 1.81 along c, with a root mean square of 2.17. On their own k-mesh, these sums have 0.34 states per eV and atom at the Fermi level.", "The resistivity times λ is 29.6 × 10⁻¹⁶ Ω m² in the ab plane and 45.9 along c, with a harmonic mean of 33.6."]}, "run_times": {"this_property": ["r²SCAN single point with band energies, 3 runs (20 atoms, 288 k-points, spin-polarised): from 60 s (bands at 87 k-points) to 4.4 min (bands at 320 k-points) on 16 vCPUs, summing to 6.5 min.", "BoltzTraP2, band interpolation and Boltzmann transport, 2 runs (20 atoms, 14 bands): 2 s (30 irreducible k-points) and 3 s (87 irreducible k-points) on 4 vCPUs (AMD EPYC).", "Together these used 1.7 vCPU-hours."]}}